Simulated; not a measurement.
{"formula": "Ga2Se2S", "space_group": "I4_1md", "property": "spin–orbit splittings at the band edges", "method": {"name": "r²SCAN with spin–orbit coupling", "program": "dft", "known_error": "In our tests on 11 semiconductors with no atom heavier than tellurium, r²SCAN's split-off energies were typically 5% under the measured ones (in Carrier and Wei, arXiv:cond-mat/0403409), while its gaps are usually too narrow, and its spin splittings have had only one test against measurement (Sakano et al., arXiv:1205.3005)."}, "notes": ["The bands, and so the gap, were made self-consistent with spin–orbit coupling, with no atom moved.", "The remaining notes are on the crystal's structure and ground state.", "The gap in r²SCAN+rVV10 is typically 20 to 30% too narrow, by our tests."], "caution": "The crystal's structure or ground state is in some doubt; see the notes after the results.", "values": {"r²SCAN_gap_without_the_coupling_eV": 2.39, "r²SCAN_gap_with_the_coupling_eV": 2.34, "valence_top_at": "Γ", "conduction_bottom_at": "Γ", "valence_spin_splitting_meV": 0, "valence_spin_splitting_coefficient_α_eV_Å": "under 0.05", "conduction_spin_splitting_meV": 0, "conduction_spin_splitting_coefficient_α_eV_Å": 0.19}, "structure": {"cell": {"a": 6.964, "c": 11.12}, "sites": [["Ga", "8b", 0, 0.2374, 0], ["Se", "8b", 0, 0.2436, 0.2167], ["S", "4a", 0, 0, 0.6353]], "relaxed_in": "r²SCAN+rVV10", "starting_structure": "a calculated one from the Alexandria database"}, "ground_state": {"method": "r²SCAN+rVV10", "program": "dft", "energy_above_hull_meV_per_atom": 54, "magnetic_order": "none"}, "notes_on_the_results": {"notes": ["Without the coupling, neither edge is a threefold level that lies clear of the other bands, so no split-off energy is given.", "Spins at the valence edge: the band's two branches lie within 1 meV of each other. Near Γ they have no splitting that is linear in k, or one with a coefficient under 0.05 eV Å. The fit gives about 0.012, which is too small to be resolved here.", "Spins at the conduction edge: the band's two branches lie within 1 meV of each other. Near Γ they part by 2αk, with a linear coefficient α of 0.19 eV Å across [0 0 1] and next to nothing along it. The spins circle round the point at right angles to k, in Rashba's pattern. Their component along any one axis makes up at most 50% of their squared length, with each direction of k weighted by its splitting squared. Rashba's pattern makes up 100% of the spins' squared length, with the same weights.", "The remaining notes are on the crystal's structure and ground state.", "Another structure of this formula, one from OQMD in space group Cc, lies 50 meV per atom below the crystal."]}, "run_times": {"this_property": ["r²SCAN single point, 2 runs (10 atoms): 10 s (32 k-points) and 11 s (144 k-points) on 4 vCPUs.", "r²SCAN single point with band energies, 4 runs (10 atoms, 32 k-points): from 7 s (bands at 5 k-points) to 22 s (bands at 42 k-points) on 4 vCPUs, summing to 59 s.", "r²SCAN+SOC single point with band energies (10 atoms, 32 k-points, with a search for the band edges over many further k-points): 44 s on 16 vCPUs (Intel Xeon).", "Together these used 17 vCPU-minutes."]}}